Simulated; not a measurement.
{"formula": "Ti3TaRu2", "space_group": "P4/mmm", "property": "orbital make-up of the electronic states", "method": {"name": "r²SCAN, with Löwdin's projections of the states", "program": "our DFT code", "known_error": "In our tests on 61 crystals, our DFT code and VASP agreed within 0.05 eV on a centre and 1 point on a share nine times in ten, but another choice of orbitals often changes a share by 10 to 60% of itself, and typically moves a centre by 0.1 eV, or by 0.3 for an early metal's d and 0.7 for a metal's p."}, "notes": ["Our DFT code projects the states on free atoms' orbitals, made orthogonal by Löwdin's method, and our own script averages over energy, so counts and shares are approximate.", "A shell's centre is the mean energy of the middle 80% of its filled states, over all its element's atoms, and its marks are the means around their 10% and 90% points. Its count includes its share of the bonds, so a formally empty shell has one too.", "Energies are from the Fermi level, and states are counted down to −12 eV, or −17 for Ti 3d and Ta 5d. A shell may have gaps between its marks, so its centre is a mean and needn't be a level. Weight in a distant band can pull a mark far out, and the centre too.", "Densities of states are of both spins, and are converged to about 5%, except beside narrow peaks and in dips. Those at the Fermi level are averaged over about 0.1 eV, so beside a steep edge they take in its tail.", "The rest of the states lies in shells that aren't named, such as most elements' outer s, or in no orbital, as between the atoms. Most metals' empty p shells aren't projected on, so their neighbours' counts and shares take in part of that weight.", "These states are calculated without spin–orbit coupling, which would split Ta 5d."], "values": {"filled_shells": {"Ti 3d": {"electrons_per_atom": 2.8, "centre_eV": -2.12, "lower_mark_eV": -4.1, "upper_mark_eV": -0.4}, "Ta 5d": {"electrons_per_atom": 4.1, "centre_eV": -1.76, "lower_mark_eV": -3.6, "upper_mark_eV": -0.4}, "Ru 4d": {"electrons_per_atom": 7.4, "centre_eV": -2.84, "lower_mark_eV": -4.3, "upper_mark_eV": -1.4}}, "states_at_the_fermi_level_per_eV_per_atom": 0.68, "mean_states_per_eV_per_atom_in_ranges_from_the_fermi_level": {"−1.5 to 0 eV": 0.86, "−0.3 to 0 eV": 0.69, "0 to 0.3 eV": 0.57, "0 to 1.5 eV": 0.92}, "shares_at_the_fermi_level_percent": {"Ti 3d": 52, "Ta 5d": 19, "Ru 4d": 8, "the rest": 20}, "states_at_the_fermi_level_per_eV_per_atom_of_its_element": {"Ti 3d": 0.71, "Ta 5d": 0.79, "Ru 4d": 0.17}}, "structure": {"cell": {"a": 3.071, "c": 9.799}, "sites": [["Ti", "1a", 0, 0, 0], ["Ti", "2g", 0, 0, 0.3111], ["Ta", "1d", 0.5, 0.5, 0.5], ["Ru", "2h", 0.5, 0.5, 0.1567]], "relaxed_in": "r²SCAN", "starting_structure": "a calculated one from the Alexandria database"}, "ground_state": {"method": "r²SCAN", "program": "our DFT code", "energy_above_hull_meV_per_atom": 28, "magnetic_order": "none"}, "notes_on_the_results": {"notes": ["Within 1.5 eV of the Fermi level the density of states, per eV and atom and averaged over about 0.1 eV, is highest (1.84) at +1.30 eV. Within 1.5 eV of the Fermi level it is lowest (0.45) at +0.40 eV."]}, "run_times": {"this_property": ["Our DFT code, r²SCAN single point with density of states (6 atoms, 576 k-points, 3,087-point k-mesh for the density of states): 28 s on 4 vCPUs (AMD EPYC)."]}}